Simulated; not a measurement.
{"formula": "FrCrTe2", "space_group": "R3m", "property": "band gap", "method": {"name": "HSE06, without phonons or spin–orbit coupling, but for the values that name the coupling", "program": "dft", "known_error": "In our tests on 44 magnetic insulators of 3d metals, HSE06 missed the measured gap, mostly an edge of absorption, by 0.7 eV on average, and was usually too wide."}, "notes": ["Whether the gap is direct is judged in the zone of the magnetic cell, which is twice as large as the crystal's primitive cell and folds its bands.", "HSE06 can open a false gap in a magnetic chalcogenide, pnictide or intermetallic compound of V, Cr, Fe, Co or Ni that is really a metal, or make a real gap far too wide: in one of our tests three times the measured one.", "That is with the moments along c, and is only an estimate, since a magnet's band edges may be other states in the two methods.", "The remaining notes are on the crystal's structure and ground state.", "Nearly all the compounds of Fr from which the hull is built are copies of like elements' compounds, so a missing competing phase is likelier than usual.", "r²SCAN+rVV10 can choose the wrong magnetic order, or give one to a crystal that really has none."], "caution": "The crystal's structure or ground state is in some doubt; see the notes after the results.", "values": {"band_gap_eV": 1.06, "gap_type": "indirect", "least_direct_gap_eV": 1.52, "band_gap_with_spin_orbit_eV": 0.74}, "structure": {"cell": {"a": 4.174, "c": 26.199}, "sites": [["Fr", "3a", 0, 0, 0], ["Cr", "3a", 0, 0, 0.1679], ["Te", "3a", 0, 0, 0.5552], ["Te", "3a", 0, 0, 0.7801]], "relaxed_in": "r²SCAN+rVV10", "starting_structure": "a guess, made by putting other elements into another crystal's structure, with its cell estimated from like compounds, by learned potentials and a fit to DFT's volumes"}, "ground_state": {"method": "r²SCAN+rVV10", "program": "dft", "energy_above_hull_meV_per_atom": 0, "band_gap_eV": 0.83, "band_gap_with_spin_orbit_eV": 0.51, "magnetic_order": "antiferromagnetic", "kind_of_order_is_decided_in_this_method": false}, "notes_on_the_results": {"notes": ["The gap with spin–orbit coupling is HSE06's, less the 0.32 eV that the coupling takes from the gap in r²SCAN+rVV10 on this structure.", "The remaining notes are on the crystal's structure and ground state.", "The magnetic order is undecided, since the lowest states are too close to rank with confidence.", "The gap depends on the order: in r²SCAN+rVV10 and on the same k-points, another state, with a net moment of 3.0 μB per formula unit, has a gap that is 0.10 eV narrower."]}, "run_times": {"this_property": ["HSE06 single point with band energies, 2 runs (8 atoms, 25 k-points, bands at 6 k-points, spin-polarised): 51 to 74 s each on 32 vCPUs (Intel Xeon).", "PBEsol+U single point, 6 runs (8 atoms, 16 k-points, spin-polarised): 13 to 20 s each on 4 vCPUs (Intel Xeon), summing to 1.7 min.", "PBEsol+U search for the lowest filling of the orbitals (8 atoms, 16 k-points, spin-polarised, light settings): 14 s on 4 vCPUs (Intel Xeon).", "Together these used 74 vCPU-minutes."]}}